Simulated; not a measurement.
{"formula": "Sb5Se5S2", "space_group": "C2/m", "property": "optical response and colour of a metal", "method": {"name": "r²SCAN+rVV10", "program": "dft", "known_error": "In our tests on 21 metals, its reflectance near 633 nm missed the measured one by 4 percentage points in the median, but by 19 to 28 in copper, TiN and AuAl₂, and in an earlier test by 38 in VN."}, "notes": ["The spectrum is that of independent particles, without local fields or spin–orbit coupling. The free electrons' damping isn't calculated, but taken as 0.1 eV. The transitions between bands are smeared by 0.1 eV, and their lifetimes, which would smooth peaks and dips, are left out.", "A reflectance is a flat surface's at normal incidence, and the colour is that of its mirror reflection in daylight. They and ε are means over polarisations. The film is free-standing and has that mean ε, and the sunlight is AM1.5G. The sphere is far smaller than the wavelength, and a value for a range is a mean over photon energy.", "The lowest plasmon is taken as the first energy at which ε₁ rises through zero with an ε₂ under 2, or under 5 if that zero is sharp. The strongest peak of energy loss can lie far higher. Over 8 eV ε₁ often grazes zero, so the plasmon can be many eV wide, and another zero could have counted. Its energy hasn't been tested against measurement."], "structure": {"cell": {"a": 13.271, "b": 4.193, "c": 12.095, "beta": 105.47}, "sites": [["Sb", "2a", 0, 0, 0], ["Sb", "4i", 0.1241, 0, 0.4392], ["Sb", "4i", 0.3394, 0, 0.1678], ["Se", "2d", 0, 0.5, 0.5], ["Se", "4i", 0.2639, 0, 0.6423], ["Se", "4i", 0.3443, 0, 0.948], ["S", "4i", 0.0387, 0, 0.7917]], "relaxed_in": "r²SCAN+rVV10", "starting_structure": "a calculated one from the Alexandria database"}, "values": {"unscreened_plasma_energy_of_free_electrons_eV": 2.85, "least_unscreened_plasma_energy_over_polarisations_eV": 0.52, "polarisation_of_plasmon_and_onset": "in the direction in which the crystal conducts best", "lowest_plasmon_eV": 16.97, "interband_onset_eV": null, "reflectance_percent": {"450 nm": 51, "550 nm": 49, "633 nm": 49, "650 nm": 49}, "permittivity_at_633_nm": {"ε1": 8.6, "ε2": 17}, "interband_ε2": {"0.5 eV": 15, "0.75 eV": 9.3, "1 eV": 9.1, "1.25 eV": 13, "1.5 eV": 18, "2 eV": 17, "3 eV": 18, "5 eV": 7.0}, "colour_CIELAB": {"L*": 75, "a*": 0, "b*": -2, "C*": 2}, "sunlight_absorbed_by_an_opaque_piece_percent": 51, "daylight_through_a_10_nm_film_percent": 24, "width_of_hyperbolic_range_eV": 0.41, "absorption_of_a_small_sphere_in_water_um2_per_um3": {"400 to 700 nm": 9.6, "700 to 1350 nm": 3.1}, "mean_interband_ε2_from_800_to_2500_nm": 12}, "ground_state": {"method": "r²SCAN+rVV10", "program": "dft", "energy_above_hull_meV_per_atom": 87, "magnetic_order": "none"}, "notes_on_the_results": {"notes": ["The DFT code found the electrons' ground state again for the spectrum, with its own PAW datasets, at the structure that an earlier build had relaxed. The spectrum's ε₁ includes, at each photon energy, the part from the empty bands above those that are summed, and from the atoms' cores where their datasets allow that.", "The free electrons' plasma energy is 2.85 eV (4.2 along b, 2.5 along a and 0.5 perpendicular to the ab plane). The plasmon is given for light polarised in the direction in which the crystal conducts best. That polarisation's ε₁ first rises through zero at 0.94 eV, but with an ε₂ of 17 that is too damped to count as a plasmon. The lowest zero that is sharp, or has little loss, is the plasmon at 16.97 eV.", "Up to 8 eV, the mean ε₂ of the transitions between bands has a local peak of 22 at 1.7 eV. For light polarised in the direction in which the crystal conducts best, the ε₂ of the transitions between bands is already over 1 at 0.3 eV, the lowest energy that is looked at, so no onset is given. A clear window, in which it stays under 1 just above the plasmon, is looked for only where the plasmon lies under 5 eV.", "At 633 nm, by axis, ε is −0.90 + 21i along b, 10 + 24i at 10° from a and 16 + 5.9i at 26° from c. Depending on the polarisation, the reflectance runs from 38 to 55%, a contrast of 17 points.", "The absorption of a small sphere of it in water has no strong, clear peak between 0.5 and 5 eV, but rises to 82 μm² per μm³ by 5 eV. The sphere's plasmon needs ε₁ near −3.5 and a small ε₂.", "From 0.3 eV, the lowest energy that is looked at, to 0.71 eV the crystal is hyperbolic: ε₁ is negative for one polarisation and positive for another, and in both larger in size than ε₂. The loss matters least at 0.52 eV, where ε is −63 + 41i along b and 15 + 4.0i perpendicular to the ab plane. Its upper end is set by the negative ε₁, and just beyond it ε is −22 + 22i along b."]}, "run_times": {"this_property": ["r²SCAN+rVV10 single point with independent-particle optics (12 atoms, 225 k-points, 91 empty bands, k·p interpolation between the k-points): 42 s on 16 vCPUs (Intel Xeon)."]}}